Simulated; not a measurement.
{"film": "amorphous AlN", "guest": "Na", "method": "Plane-wave PAW DFT in our DFT code, at Γ, in fixed periodic cells with one added atom of the guest. Many starts were proposed by a learned potential, and r²SCAN found every structure here, with a cutoff of 330 eV, coarse grids and a held total spin. Energies are single points at those structures, with a free spin and the program's search for lower electronic states, in r²SCAN, r²SCAN+rVV10 and PBEsol at 570 eV, and in HSE06 and DD-PBE0 at 510 eV. (The cutoffs are smooth, and the program's warnings quote their upper ends, 10% higher.) Another method may prefer another site, spin or path than r²SCAN's. DD-PBE0 is PBE0 with 1/ε∞ of exact exchange, here 0.23. A full shell with a wide gap was tested for a magnetic state only in r²SCAN. There is no spin–orbit coupling, and no thermal or zero-point term. A cell's highest filled and lowest empty Kohn–Sham levels are given where they lie at the guest, shifted for its images, which can put them outside the gap.", "cells": "The film is modelled by 6 periodic cells, with no surface, which were chosen from 12 for a low energy and a wide gap. First the learned potential PET-MAD-S 1.6 quenched them from the melt at a median rate of about 100 K/ps, with springs to keep hot anions from pairing. r²SCAN, in an earlier build of our DFT code, then aged each by keeping whichever of over 100 local disturbances lowered it, and r²SCAN+rVV10 relaxed it to zero stress. This record uses 3 of them.", "check_against_measurements": "We found no measured energy of solution or charge level to check these against. Ten ions' bonds in silica, two silicate glasses and As₂Se₃ were a mean of 3.7% from those in X-ray absorption, and mostly too long, which missed our mark of 3%. The measured ions have compensating charges nearby, which these lack, and six are in a glass of another composition.", "known_errors": "Cells scatter by a median 0.14 eV, and in 10 trials another seed's first search moved the stablest energy by a mean of 0.15 eV (each about 6% of a typical one), and at worst by 0.65 eV. In cells four times as large, 9 energies at charge +1 moved by a mean of 0.02 eV (about 1%), 16 at +2 by 0.10 eV (2%), and 10 at higher charges by 0.25 eV (5%), and at worst by 0.53 eV. About a tenth of charged sites have a potential that is centred away from the guest, and can be further off. VASP's r²SCAN, at the same structures, differed from 21 energies of solution by a mean of 0.04 eV (1.5%). A search twice as hard found a site over 0.1 eV lower for 16 of 81 charges, and ended that much higher for 3. Real films have rarer and deeper sites, and other defects, than a few small cells do, and their density may differ.", "film_alone": {"atoms_in_a_cell": {"Al": 54, "N": 54}, "density_g_per_cm3": 3.11, "r²SCAN_permittivity_at_Γ_as_a_median_of_three_cells": {"static": 9.71, "optical": 4.26}, "gap_at_Γ_eV": {"r²SCAN": 2.81, "r²SCAN+rVV10": 2.77, "PBEsol": 2.27, "HSE06": 3.54, "DD-PBE0": 4.12}}, "definitions": "An energy of solution is that of moving one atom from its own crystal (bcc Na, relaxed in each semilocal method on a dense mesh), or from the vacuum, to the lowest site found in a cell. Any electrons go to or from the middle of that method's gap. A real contact sets another Fermi level, and each eV higher adds the charge × 1 eV, so a negative energy needn't mean that the metal dissolves. A charge is the whole cell's, and needn't be the guest's oxidation state. Its images are corrected by Kumagai and Oba's scheme. Charges from 0 to +1 were tried. A learned potential relaxed over 100 starts in a cell, in its voids and its bonds, and at each charge r²SCAN relaxed the lowest few and some others. The guest replaces no atom, so a slow reaction with the film could end lower. A charge has values only if r²SCAN leaves no loose electron, hole or spin in the film in at least half of the cells, though the film's own bonds may take up or give a pair of electrons. A level under 0 or over the gap lies in a band. Two of the film's atoms count as bonded up to 0.33 Å over their covalent radii's sum, unless both are Si, Ge, B or P and they share two or more N, O or C neighbours. A bond is listed as broken or made only if their distance also changes by over 0.5 Å, and a metal's contacts with metals, Si or Ge aren't listed.", "stablest_charge_at_mid-gap": {"r²SCAN": "+1", "r²SCAN+rVV10": "+1", "PBEsol": "+1", "HSE06": "+1", "DD-PBE0": "+1"}, "its_mean_energy_of_solution_eV": {"from_its_crystal": {"r²SCAN+rVV10": 0.02, "PBEsol": -0.03}, "from_the_free_atom": {"r²SCAN+rVV10": -1.11, "PBEsol": -1.18, "HSE06": -0.97, "DD-PBE0": -0.97}}, "references'_moments_μB": {"the_free_atom": 1.0}, "methods_agree_on": {"the_sign_from_its_crystal": false, "the_sign_from_the_free_atom": true}, "by_charge": {"+1": {"mean_from_its_crystal_eV": {"r²SCAN+rVV10": 0.02, "PBEsol": -0.03}, "mean_from_the_free_atom_eV": {"r²SCAN+rVV10": -1.11, "PBEsol": -1.18, "HSE06": -0.97, "DD-PBE0": -0.97}, "r²SCAN_lowest_sites": {"cell 1": {"charge_correction_in_that_eV": 0.18, "film's_bonds_changed": "none", "neighbours_Å": "N 2.32, N 2.40, N 2.41, Al 2.46, N 2.56, N 2.56, N 2.60, N 2.62, Al 2.65, Al 2.67, Al 2.71, Al 2.73", "guest's_Bader_charge_e": 0.82, "cell's_moment_μB": 0, "atoms_within_3.6_Å_of_the_guest_xyz": "N -2.20 -0.47 0.55; N 1.79 -1.60 -0.14; N 1.92 1.37 0.50; Al 2.33 0.05 -0.80; N -1.43 2.04 -0.57; N 1.15 0.46 -2.24; N -0.77 1.01 2.26; N -0.87 -1.87 -1.62; Al -2.09 1.32 0.95; Al -1.05 -0.96 2.26; Al 0.21 -2.68 -0.33; Al -0.05 1.96 -1.90; Al -2.32 -0.87 -1.21; Al 0.74 2.06 1.92; Al 0.18 -1.13 -2.88; N -0.70 -2.90 1.32"}, "cell 2": {"from_its_crystal_eV": -0.09, "charge_correction_in_that_eV": 0.14, "film's_bonds_changed": {"broken": {"Al–N": 7}, "made": {"Al–N": 7}}, "neighbours_Å": "N 2.45, N 2.54, Al 2.74, N 2.77, N 2.81, N 2.88, Al 2.89, N 2.97", "guest's_Bader_charge_e": 0.85, "cell's_moment_μB": 0, "atoms_within_3.6_Å_of_the_guest_xyz": "N 0.82 -2.12 0.92; N -0.61 0.89 -2.30; Al -0.77 -2.59 -0.42; N 1.60 -1.19 -1.92; N 2.77 0.14 0.45; N 0.00 2.00 2.07; Al 1.88 1.27 1.79; Al 0.10 -0.85 -2.82; N -2.53 1.12 1.07; N -2.24 -1.89 0.50; Al 0.36 2.43 -1.77; Al 2.70 0.18 -1.45; Al 0.75 -1.38 2.75; Al -1.34 2.75 0.92; Al -1.47 0.94 2.73; Al -3.25 -0.35 0.06; N -1.18 -2.12 -2.29; Al 2.81 -1.68 0.80; N -1.00 -0.81 3.12; N 2.15 2.05 -1.62; Al -2.38 1.62 -2.02"}, "cell 3": {"from_its_crystal_eV": 0.1, "charge_correction_in_that_eV": 0.2, "film's_bonds_changed": "none", "neighbours_Å": "N 2.26, N 2.30, N 2.47, Al 2.68, N 2.78, N 2.91, Al 2.96", "guest's_Bader_charge_e": 0.83, "cell's_moment_μB": 0, "atoms_within_3.6_Å_of_the_guest_xyz": "N 2.07 0.00 -0.91; N -1.78 -1.09 -0.98; N -0.92 -1.18 1.96; Al -0.49 2.63 0.24; Al -1.59 -2.21 0.56; N -0.35 1.90 1.99; N -1.95 1.97 -0.86; Al 1.51 1.23 -2.17; Al 1.24 1.02 2.49; Al -1.64 0.45 2.43; Al 0.63 -2.20 1.93; Al -0.65 -0.83 -2.81; N 2.09 -0.97 1.96; N 0.99 2.68 -0.99; Al 2.98 0.13 0.65; Al -2.99 0.45 -0.55; Al 2.28 -1.71 -1.49; N -0.04 0.89 -3.24; N 2.53 1.80 1.44; N -3.22 0.40 1.34; N -0.08 -3.43 0.77"}}}}, "charges_with_no_value": {"0": "In r²SCAN an electron lies in the film, away from the guest, in most or all of the cells."}, "doubts": ["Some of these results are doubtful; see the notes after them."], "notes_on_the_results": {"doubts": ["At charge +1 in cell 2, the film ends 0.13 eV lower in r²SCAN once the guest is taken out again, and that gain isn't counted."]}, "run_times": ["the guest's starting places, by geometry alone, 3 runs: 5 s each on 4 vCPUs (AMD EPYC).", "relaxations with a learned potential, and not DFT, 12 runs (109 atoms): 6 to 17 s each on one shared H100.", "relaxations at each charge, in r²SCAN at the searches' cutoff, in our DFT code, 3 runs (109 atoms): 209 to 536 s each on 8 vCPUs (AMD EPYC).", "single points in r²SCAN, then r²SCAN+rVV10, then PBEsol, with the search for lower states, in our DFT code, 6 runs (108 to 109 atoms): 38 to 76 s each on 8 vCPUs (AMD EPYC).", "single points in HSE06, then DD-PBE0, with the search for lower states, in our DFT code, 6 runs (108 to 109 atoms): 12 to 21 s each on one H200.", "relaxations of the film with the guest taken out, in r²SCAN at the searches' cutoff, in our DFT code, 3 runs (108 atoms): 47 to 76 s each on 4 vCPUs (AMD EPYC).", "single points in r²SCAN, with the search for lower states, in our DFT code (108 atoms): 39 s on 8 vCPUs (Intel Xeon).", "the free atom in r²SCAN, in our DFT code (1 atoms): 24 s on 8 vCPUs (AMD EPYC).", "the free atom in r²SCAN+rVV10, in our DFT code (1 atoms): 30 s on 8 vCPUs (AMD EPYC).", "the free atom in PBEsol, in our DFT code (1 atoms): 10 s on 8 vCPUs (AMD EPYC).", "the free atom in HSE06, in our DFT code (1 atoms): 23 s on 8 vCPUs (AMD EPYC).", "the free atom in DD-PBE0, in our DFT code (1 atoms): 22 s on 8 vCPUs (AMD EPYC).", "the guest's own crystal, relaxed in r²SCAN, in our DFT code (1 atoms): 10 s on 8 vCPUs (AMD EPYC).", "the guest's own crystal, relaxed in r²SCAN+rVV10, in our DFT code (1 atoms): 10 s on 8 vCPUs (AMD EPYC).", "the guest's own crystal, relaxed in PBEsol, in our DFT code (1 atoms): 8 s on 8 vCPUs (AMD EPYC)."]}